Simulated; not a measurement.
{"formula": "Sc2MnAg", "space_group": "P4/mmm", "property": "optical response and colour of a metal", "method": {"name": "r²SCAN", "program": "dft", "known_error": "In our tests on 21 metals, its reflectance near 633 nm missed the measured one by 4 percentage points in the median, but by 19 to 28 in copper, TiN and AuAl₂, and in an earlier test by 38 in VN."}, "notes": ["The spectrum is that of independent particles, without local fields or spin–orbit coupling. The free electrons' damping isn't calculated, but taken as 0.1 eV. The transitions between bands are smeared by 0.1 eV, and their lifetimes, which would smooth peaks and dips, are left out.", "A reflectance is a flat surface's at normal incidence, and the colour is that of its mirror reflection in daylight. They and ε are means over polarisations. The film is free-standing and has that mean ε, and the sunlight is AM1.5G. The sphere is far smaller than the wavelength, and a value for a range is a mean over photon energy. The dip is the lowest clear local minimum from 390 to 750 nm, and its place is only rough.", "r²SCAN puts the filled d bands of Ag too high, so any transitions from them begin too low, in a true metal by some tenths of an eV. These are the figures of the magnetic order that is given, and can change much with that order. The plasma energy and colour can be far off if the moments are false.", "The lowest plasmon is taken as the first energy at which ε₁ rises through zero with an ε₂ under 2, or under 5 if that zero is sharp. The strongest peak of energy loss can lie far higher. Over 8 eV ε₁ often grazes zero, so the plasmon can be many eV wide, and another zero could have counted. Its energy hasn't been tested against measurement.", "The remaining notes are on the crystal's structure and ground state.", "r²SCAN can give a metal moments that are too large, or that the real one lacks, and can choose the wrong order."], "caution": "The crystal's structure or ground state is in some doubt; see the notes after the results.", "values": {"unscreened_plasma_energy_of_free_electrons_eV": 4.89, "least_unscreened_plasma_energy_over_polarisations_eV": 4.68, "polarisation_of_plasmon_and_onset": "none, as they are those of the mean ε", "lowest_plasmon_eV": 11.98, "interband_onset_eV": null, "reflectance_percent": {"450 nm": 36, "550 nm": 41, "633 nm": 49, "650 nm": 49}, "permittivity_at_633_nm": {"ε1": -3.1, "ε2": 10}, "dip_in_reflectance": {"wavelength_nm": 450, "reflectance_percent": 36}, "interband_ε2": {"0.5 eV": 39, "0.75 eV": 18, "1 eV": 16, "1.25 eV": 12, "1.5 eV": 13, "2 eV": 9.7, "3 eV": 8.5, "5 eV": 5.7}, "plasmonic_quality_−ε1/ε2_at_633_nm": 0.3, "colour_CIELAB": {"L*": 71, "a*": 5, "b*": 7, "C*": 9}, "sunlight_absorbed_by_an_opaque_piece_percent": 43, "daylight_through_a_10_nm_film_percent": 46, "width_of_hyperbolic_range_eV": 0.0, "absorption_of_a_small_sphere_in_water_um2_per_um3": {"400 to 700 nm": 25, "700 to 1350 nm": 9.5}, "mean_interband_ε2_from_800_to_2500_nm": 17}, "structure": {"cell": {"a": 3.451, "c": 6.593}, "sites": [["Sc", "2g", 0, 0, 0.2426], ["Mn", "1c", 0.5, 0.5, 0], ["Ag", "1d", 0.5, 0.5, 0.5]], "relaxed_in": "r²SCAN", "starting_structure": "a calculated one from the Alexandria database"}, "ground_state": {"method": "r²SCAN", "program": "dft", "energy_above_hull_meV_per_atom": 34, "magnetic_order": "ferromagnetic"}, "notes_on_the_results": {"notes": ["The free electrons' plasma energy is 4.89 eV (5.0 across c and 4.7 along c). The mean ε₁ first rises through zero at 2.35 eV, but with an ε₂ of 7.3 that is too damped to count as a plasmon. The lowest zero that is sharp, or has little loss, is the plasmon at 11.98 eV.", "Up to 8 eV, the mean ε₂ of the transitions between bands has local peaks of 9.1 at 3.2 eV and 7.9 at 6.1 eV. It is already over 1 at 0.3 eV, the lowest energy that is looked at, so no onset is given. A clear window, in which it stays under 1 just above the plasmon, is looked for only where the plasmon lies under 5 eV.", "At 633 nm, by axis, ε is −2.0 + 8.2i across c and −5.2 + 15i along c. Depending on the polarisation, it reflects 45% across c and 57% along c, a contrast of 12 points.", "The absorption of a small sphere of it in water has no strong, clear peak between 0.5 and 5 eV, but rises to 58 μm² per μm³ by 5 eV. The sphere's plasmon needs ε₁ near −3.5 and a small ε₂.", "From 2.19 eV to 2.70 eV, ε₁ is negative for one polarisation and positive for another, and that is the widest of several such stretches. But to count as hyperbolic it has to be larger in size than ε₂ in both, and no such range is 0.05 eV wide. Within that stretch it comes nearest at 2.42 eV, where ε is 2.4 + 7.8i across c and −2.4 + 7.1i along c.", "The remaining notes are on the crystal's structure and ground state.", "The crystal's relaxation moved far from the starting structure."]}, "run_times": {"this_property": ["r²SCAN single point with independent-particle optics (4 atoms, 3,136 k-points, 1,568-point k-mesh for the optics, 71 bands, k·p interpolation between the k-points, spin-polarised): 1.9 min on 4 vCPUs (AMD EPYC)."]}}